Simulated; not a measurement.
{"formula": "LaAl4", "space_group": "I4/mmm", "property": "thermal expansion", "method": {"name": "the quasi-harmonic approximation to first order (Grüneisen's relation), by finite displacements in r²SCAN", "program": "The DFT code for the forces and stresses, with our own scripts for the phonons and their sums", "known_error": "In our test of r²SCAN on 24 metals, mostly elements, the mean coefficient near 300 K was typically 10% from the measured one, and nine in ten were within 27%, while along an axis r²SCAN and PBEsol differed by up to 7 × 10⁻⁶/K in seven metals, and by 17 in a layered one."}, "notes": ["The phonons are frozen waves at 3 special wavevectors, in supercells of up to 20 atoms, with the crystal pulled and pushed by up to 0.8%.", "The modes and the stiffness are kept as at 0 K, so above 300 K a real crystal's coefficient usually rises further than these do.", "The full quasi-harmonic approximation, which lets the crystal soften as it swells, is no surer than the first order. Here the full approximation takes each frequency as a straight line in the strain. In our test on seven cubic crystals, a fifth to a third of its rise over the first-order value came from that simplification.", "In our test, a finer set of wavevectors typically moved the Grüneisen parameter of a group of modes by under 0.1, but by up to 0.4, and its mean frequency by up to 6%.", "The listed modes are at the volume of 0 K, and their Grüneisen parameters are for pressure from all sides. A single mode's is less sure than a group's, above all at a low frequency.", "In a metal the axes are much less sure than their mean.", "Left out are defects, melting and other changes of phase, and any anharmonicity beyond the modes' shift with strain.", "In our test the first-order coefficient in plain r²SCAN was 14 to 32% too low for Li, Na, K, Mg and Al.", "A mean coefficient is over the directions, and at one temperature unless a range is named. The bulk moduli are Reuss's bound. Those at 0 and 300 K are the static lattice's at those temperatures' volumes, so they have only the softening that comes from swelling. The modes are grouped by frequency, and their Grüneisen parameters are weighted by heat capacity. Those, the thermal pressures and any compliances are at the volume of 0 K with zero-point motion, and the mean coefficient is the thermal pressure over three times the modulus there.", "Wavevectors q are in the reciprocal axes of the conventional cell."], "caution": "Some of these results are doubtful; see the notes after them.", "structure": {"cell": {"a": 4.366, "c": 11.133}, "sites": [["La", "2a", 0, 0, 0], ["Al", "4d", 0, 0.5, 0.25], ["Al", "4e", 0, 0, 0.3846]], "relaxed_in": "r²SCAN", "starting_structure": "a calculated one from the Materials Project"}, "values": {"mean_linear_expansion_at_300_K_1e-6_per_K": 14.1, "expansion_by_axis_at_300_K_1e-6_per_K": {"a": 22, "b": 22, "c": -0.7}, "thermal_pressure_by_axis_at_300_K_MPa_per_K": {"a": 3.1, "b": 3.1, "c": 2.5}, "compliances_at_0_K_per_TPa": {"S11 + S12": 11.4, "S13": -5.79, "S33": 14.5}, "mean_linear_expansion_by_temperature_1e-6_per_K": {"100 K": 8.9, "200 K": 12.8, "300 K": 14.1, "400 K": 14.7, "500 K": 14.9, "700 K": 15.2, "1000 K": null, "1300 K": null}, "mean_linear_expansion_from_300_to_1000_K_1e-6_per_K": null, "fully_quasi_harmonic_expansion_at_300_K_1e-6_per_K": 15.2, "electrons_part_of_expansion_1e-6_per_K": 0.1, "mean_gruneisen_parameter_at_300_K": 1.67, "mean_frequency_by_third_of_the_modes_cm-1": {"lowest": 93, "middle": 200, "highest": 324}, "gruneisen_parameter_by_third_of_the_modes": {"lowest": 2.1, "middle": 1.4, "highest": 1.5}, "part_of_mean_expansion_by_third_of_the_modes_1e-6_per_K": {"lowest": 6.4, "middle": 4.0, "highest": 3.7}, "thermal_pressure_at_300_K_MPa_per_K": 3.0, "zero_point_swelling_percent_of_volume": 0.63, "volume_at_300_K_Å3_per_atom": 21.54, "density_at_300_K_g_per_cm3": 3.81, "static_bulk_modulus_GPa": 72, "bulk_modulus_at_0_K_GPa": 70, "bulk_modulus_at_300_K_GPa": 68, "heat_capacity_at_constant_pressure_at_300_K_J_per_K_mol_atoms": 23.5, "specific_heat_at_300_K_J_per_g_K": 0.476, "electrons_part_of_heat_capacity_J_per_K_mol_atoms": 0.3, "calculated_wavevectors": [{"at": "q = (1/4, 0, 1/4)", "percent_of_zone": 25.0, "modes_as_cm-1_and_gruneisen_parameter": [[54, 2.0], [63, 2.2], [79, 2.3], [111, 2.1], [118, 1.9], [129, 2.4], [152, 1.6], [158, 1.5], [232, 1.39], [301, 1.34], [303, 1.43], [312, 1.43], [315, 1.36], [316, 1.46], [371, 1.55]]}, {"at": "q = (1/4, 0, 3/4)", "percent_of_zone": 25.0, "modes_as_cm-1_and_gruneisen_parameter": [[66, 1.5], [69, 2.8], [84, 2.2], [120, 1.6], [125, 1.8], [132, 2.2], [159, 1.6], [185, 1.63], [230, 1.31], [265, 1.41], [304, 1.35], [312, 1.34], [313, 1.51], [314, 1.54], [378, 1.58]]}, {"at": "q = (1/2, 1/4, 1/4)", "percent_of_zone": 50.0, "modes_as_cm-1_and_gruneisen_parameter": [[74, 2.4], [85, 2.1], [95, 2.1], [101, 2.2], [139, 1.6], [145, 1.0], [179, 1.68], [210, 1.28], [215, 1.42], [279, 1.33], [285, 1.35], [311, 1.51], [319, 1.43], [321, 1.44], [376, 1.66]]}]}, "measured": ["Measured: density 4.08 g/cm³ (tetragonal, X-ray density)."], "ground_state": {"method": "r²SCAN", "program": "dft", "energy_above_hull_meV_per_atom": 5, "magnetic_order": "none"}, "notes_on_the_results": {"notes": ["The wavevectors were chosen by the learned potentials PET-MAD and PET-OMat, which give 12.5 and 17.6 × 10⁻⁶/K for the mean coefficient at 300 K, on structures that the potentials relaxed and DFT didn't. In our tests such a set typically missed a denser one's mean coefficient by 1%, and one time in ten by 4%, and an axis by three times as much.", "By 1000 K its length along an axis has changed by over 1.7%, beyond which this first-order theory isn't trusted. At face value, and if the crystal stays solid, its mean coefficients in 10⁻⁶/K are 15.4 at 1000 K, 15.5 at 1300 K and an average of 15.1 from 300 to 1000 K, none of which is counted as a result.", "No mode at these wavevectors has a negative Grüneisen parameter.", "In DFT the crystal has no imaginary mode at the wavevectors that were calculated for these numbers, near the volume that zero-point motion gives it. The electrons are smeared by 0.25 eV, which can hide an instability that comes from states near the Fermi level. The crystal is stable throughout the zone in the learned potentials PET-MAD and PET-OMat, on structures that the potentials relaxed and DFT didn't.", "A separate calculation of its harmonic spectrum, by frozen waves, found no imaginary mode at its own wavevectors."]}, "run_times": {"this_property": ["The learned potential PET-MAD, relaxation, and quasi-harmonic phonons in supercells (5-atom unit cell): 59 s on 4 vCPUs (AMD EPYC).", "The learned potential PET-OMat, relaxation, and quasi-harmonic phonons in supercells (5-atom unit cell): 52 s on 4 vCPUs (AMD EPYC).", "r²SCAN single point, 12 runs (5 atoms, 864 k-points): 11 to 18 s each on 4 vCPUs (Intel Xeon), summing to 2.8 min.", "r²SCAN single point, 72 runs (20 atoms): from 8 s (80 k-points) to 39 s (70 k-points) on 16 vCPUs, summing to 28 min.", "Together these used 7.8 vCPU-hours."]}}